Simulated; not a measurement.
{"formula": "Zr2MnPd9", "space_group": "P4/mmm", "property": "Bader charges", "method": {"name": "r²SCAN, with Bader's analysis of the density", "program": "our DFT code", "known_error": "In our tests on over 100 crystals, our DFT code's and VASP's mean charges of an element differed by 0.01 e in the median, and by about 0.3 e at most, in perchlorates, where our DFT code's match a calculation with all the electrons."}, "notes": ["Sites are numbered by element in the order of the structure's list, and are given only where an element's atoms differ by 0.05 e or more.", "A Bader charge is not an oxidation state: in a salt it's usually smaller, and in an alloy it also counts how the atoms share the space.", "Our own script averages the atoms' charges, and gives any maximum of the density on a bond between two like atoms of a non-metal or metalloid to those atoms.", "Electrons between the atoms, as in an electride, count as an atom's unless the density has a maximum there.", "The remaining notes are on the crystal's structure and ground state.", "r²SCAN can give a metal moments that are too large, or that the real one lacks, and can choose the wrong order."], "structure": {"cell": {"a": 3.976, "c": 11.883}, "sites": [["Zr", "2g", 0, 0, 0.3268], ["Mn", "1a", 0, 0, 0], ["Pd", "1c", 0.5, 0.5, 0], ["Pd", "2e", 0, 0.5, 0.5], ["Pd", "2h", 0.5, 0.5, 0.3332], ["Pd", "4i", 0, 0.5, 0.1649]], "relaxed_in": "r²SCAN", "starting_structure": "a calculated one from the Alexandria database"}, "values": {"mean_charges_e": {"Zr": 1.81, "Mn": 0.93, "Pd": -0.51}, "charges_of_unlike_sites_e": {"Pd1": -0.37, "Pd2": -0.56, "Pd3": -0.57, "Pd4": -0.48}, "mean_basin_volumes_Å3": {"Zr": 12.3, "Mn": 11.4, "Pd": 16.9}}, "ground_state": {"method": "r²SCAN", "program": "our DFT code", "energy_above_hull_meV_per_atom": 0, "magnetic_order": "ferromagnetic"}, "run_times": {"this_property": ["Our DFT code, r²SCAN single point with Bader charges (12 atoms, 648 k-points, spin-polarised): 39 s on 16 vCPUs (AMD EPYC)."]}}